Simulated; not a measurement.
{"formula": "Ba4MgGa3", "space_group": "Pmm2", "property": "relaxed structure and formation energy", "method": {"name": "r²SCAN", "program": "dft", "known_error": "On alloys and other crystals with few anions or none in our tests, it missed measured formation enthalpies by 0.05 eV per atom and volumes by 1.5% on average. Its competing phases and elements may have used any of our builds. Put on one zero, their energies agreed within 0.13 meV per atom in nine of ten, but about one magnetic run in fifty ended in another state."}, "notes": ["A learned potential took the relaxation's first steps, and DFT finished it. No distortion of lower symmetry was looked for, except any that an order of spins or orbitals brings, so the crystal may be unstable against one.", "The states at the Fermi level are averaged over about 0.1 eV.", "A label such as Ba1 counts that element's sites, in the structure's order.", "The formation energy is relative to bcc Ba, hcp Mg and α-Ga.", "Our list of phases has no other structure of this formula, so none was compared."], "values": {"formation_energy_eV_per_atom": null, "energy_above_hull_meV_per_atom": 72, "cohesive_energy_eV_per_atom": 2.62, "band_gap_eV": 0.0, "states_at_fermi_level_per_eV_per_atom": 0.91, "unenhanced_sommerfeld_coefficient_mJ_per_K2_per_mol_of_atoms": 2.15, "density_g_per_cm3": 4.38, "volume_Å3_per_atom": 37.07, "magnetic_order": "antiferromagnetic", "kind_of_order_is_decided_in_this_method": true, "net_moment_μB_per_formula_unit": 0.0, "dimensions_of_bonding": 3, "is_polar": true, "nearest_neighbours_Å": {"Ga–Ga": 2.64, "Mg–Ga": 2.64, "Ba–Ga": 3.39}, "neighbours": {"Ba1": "6 Ga (2 at 3.45 and 4 at 3.73 Å), 1 Mg at 3.74 Å and 6 Ba (2 at 4.02 and 4 at 4.39 Å)", "Ba2": "5 Ga (1 at 3.39 and 4 at 3.77 Å), 2 Mg at 3.53 Å and 6 Ba (2 at 4.23 and 4 at 4.27 Å)", "Ba3": "7 Ga (1 at 3.41, 2 at 3.52 and 4 at 3.76 Å) and 6 Ba (2 at 4.02 and 4 at 4.27 Å)", "Ba4": "3 Ga (1 at 3.51 and 2 at 3.60 Å), 4 Mg at 3.80 Å and 6 Ba (2 at 4.23 and 4 at 4.39 Å)", "Mg": "2 Ga at 2.64 Å (128° apart) and 7 Ba (2 at 3.53, 1 at 3.74 and 4 at 3.80 Å)", "Ga1 and Ga3": "2 Ga at 2.64 Å (128° apart) and 7 Ba at 3.39 to 3.76 Å", "Ga2": "2 Mg at 2.64 Å (128° apart) and 7 Ba (1 at 3.41, 2 at 3.60 and 4 at 3.77 Å)"}, "lowest_mixture_of_other_formulas": [{"formula": "Ba8Ga7", "space_group": "P2_13", "share_of_atoms": 0.536, "formation_energy_eV_per_atom": -0.468, "structure_is_from": "the Materials Project"}, {"formula": "Ba2MgGa", "space_group": "Cmcm", "share_of_atoms": 0.357, "formation_energy_eV_per_atom": null, "structure_is_from": "Alexandria"}, {"formula": "BaMgGa", "space_group": "P4/nmm", "share_of_atoms": 0.107, "formation_energy_eV_per_atom": -0.372, "structure_is_from": "OQMD"}], "energy_above_that_mixture_meV_per_atom": 72}, "structure": {"cell": {"a": 4.749, "b": 5.406, "c": 11.553}, "sites": [["Ba", "1a", 0, 0, 0], ["Ba", "1b", 0, 0.5, 0.4793], ["Ba", "1c", 0.5, 0, 0.2806], ["Ba", "1d", 0.5, 0.5, 0.7818], ["Mg", "1a", 0, 0, 0.6761], ["Ga", "1b", 0, 0.5, 0.1857], ["Ga", "1c", 0.5, 0, 0.5754], ["Ga", "1d", 0.5, 0.5, 0.0858]], "relaxed_in": "r²SCAN", "before_relaxation": {"source": "a calculated one from the Alexandria database", "space_group": "Pmm2", "cell": {"a": 4.755, "b": 5.379, "c": 11.749}, "sites": [["Ba", "1a", 0, 0, 0], ["Ba", "1b", 0, 0.5, 0.4793], ["Ba", "1c", 0.5, 0, 0.28], ["Ba", "1d", 0.5, 0.5, 0.781], ["Mg", "1a", 0, 0, 0.6807], ["Ga", "1b", 0, 0.5, 0.1878], ["Ga", "1c", 0.5, 0, 0.5732], ["Ga", "1d", 0.5, 0.5, 0.0834]]}}, "notes_on_the_results": {"notes": ["The hull is built from a list of measured and predicted phases of these elements, in the same method. Most of those were relaxed by a learned potential and then loosely by DFT, which in a few left the potential's cell as it was. Unlike the crystal, the competing phases and elements weren't searched for opposed orders of spins that no one atom holds, which could lower some of them.", "Each spin is spread over several atoms or lies between them. The spin density's absolute value adds up to 0.73 μB per formula unit, and the moments within atomic spheres, without their signs, to 0.05. The state that counts as parallel spins has a net moment of 1.05 μB per formula unit. DFT often gives a metal weak moments that the real one lacks, so this one's may not be real."]}, "run_times": {"relaxation_and_ground_state": ["The learned potential PET-MAD, first guess at the structure, which DFT may not use (8 atoms): 12 s on 4 vCPUs (Intel Xeon).", "r²SCAN single point, 7 runs (8 atoms): from 8 s (120 k-points, light settings) to 38 s (120 k-points, spin-polarised, light settings) on 4 vCPUs (AMD EPYC), summing to 2.8 min.", "r²SCAN single point, 4 runs (16 atoms, spin-polarised, light settings): from 19 s (60 k-points) to 45 s (75 k-points) on 16 vCPUs (AMD EPYC), summing to 2.1 min.", "r²SCAN relaxation, 3 runs (8 atoms): from 17 s (294 k-points, 5 steps) to 93 s (144 k-points, spin-polarised, 9 steps) on 16 vCPUs (AMD EPYC), summing to 3.0 min.", "r²SCAN single point, 22 runs (spin-polarised): from 29 s (16 atoms, 32 k-points, light settings) to 9.1 min (16 atoms, 192 k-points) on 4 vCPUs (Intel Xeon), summing to 47 min.", "r²SCAN single point (16 atoms, 168 k-points, spin-polarised): 2.5 min on 16 vCPUs (Intel Xeon).", "r²SCAN single point, 2 runs (spin-polarised, light settings): 56 s (8 atoms, 60 k-points) and 2.6 min (16 atoms, 30 k-points) on 4 vCPUs (Intel Xeon).", "r²SCAN relaxation (16 atoms, 168 k-points, spin-polarised, 4 steps): 4.7 min on 16 vCPUs (Intel Xeon).", "r²SCAN single point with band energies (16 atoms, 168 k-points, bands at 102 k-points, spin-polarised): 2.5 min on 16 vCPUs (Intel Xeon).", "Together these used 7.5 vCPU-hours."]}}